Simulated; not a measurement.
{"formula": "SrCu2GeS4", "space_group": "P3_221", "property": "point defect", "of": {"defect": "La on Sr's site"}, "method": {"name": "DD-RSH-CAM supercell at one k-point, with the atoms held where r²SCAN left them after a search in PBEsol, and corrected for its size", "program": "VASP 6.6.1, with our DFT code for the band gap and the permittivities, and pydefect 0.10.1 for the correction", "known_error": "Seventeen donors' levels were 0.19 eV from measured ones on average, but the six deeper than 0.1 eV were 0.4 off and the worst 1.7."}, "notes": ["Charges from +1 to −1 were calculated, in a supercell of 72 atoms whose images lie 10.6 Å apart. There, at one mean-value k-point, away from Γ, VASP relaxed eleven defect structures with PBEsol, and then, with r²SCAN, the best at each charge that the defect held. A relaxation stops, often at its first step in the second functional, once it is predicted to gain under 4 meV more in the first or 8 meV in the second, and that gain is counted. One that runs out of steps may have up to 50 meV left. The size correction (after Kumagai and Oba) uses a static permittivity of 10.7 to 11.0 by axis.", "VASP then ran DD-RSH-CAM on two of the defect's structures and on the perfect cell, with the atoms held. Those are the states that were stable in r²SCAN or might become so, with any other spin that lay lowest in PBEsol but that neither of the two could hold, and the hybrid hasn't tested any other charge. The valence-band top is the perfect cell's highest level, moved by r²SCAN's step from its k-point to the true top, and the gap of 3.0 eV is DD-RSH-CAM's by our DFT code. DD-RSH-CAM's share of exact exchange falls from 100% at short range to 14% at long range, which is the inverse of the crystal's electronic permittivity, and is half way between at 0.4 Å. In our tests DD-RSH-CAM gives Cu₂O its measured gap, but makes those of CuCl, CuBr and CuI 0.5 to 0.8 eV too wide.", "Where La has a partly filled d or f shell, its levels are less sure, since its structures and spins come from semilocal functionals, and a hybrid too can misplace such a shell.", "This La has its usual valence at a charge of +1, so at −1 the last electrons may be trapped on the host's atoms beside it. Only the nearest neighbours are listed, so longer bonds may be left out.", "The remaining notes are on the crystal's structure and ground state.", "r²SCAN puts Cu's and Ag's filled d levels too high, so such a compound's gap is typically 0.6 to 1.1 eV too narrow, and can close."], "caution": "Some of these results are doubtful; see the notes after them.", "values": {"host_band_gap_eV": 3.03, "stable_charges": null, "transition_levels": [{"charges": "+1/-1", "above_valence_band_eV": null, "below_conduction_band_eV": null}]}, "structure": {"cell": {"a": 6.138, "c": 15.208}, "sites": [["Sr", "3a", 0.4454, 0, "2/3"], ["Cu", "6c", 0.0752, 0.4237, 0.5782], ["Ge", "3b", 0.2854, 0, "1/6"], ["S", "6c", 0.0371, 0.5277, 0.948], ["S", "6c", 0.1022, 0.7674, 0.5022]], "relaxed_in": "r²SCAN", "starting_structure": "a measured one from the Crystallography Open Database"}, "ground_state": {"method": "r²SCAN", "program": "our DFT code", "energy_above_hull_meV_per_atom": 0, "magnetic_order": "none"}, "notes_on_the_results": {"notes": ["As the Fermi level rises through the gap, the defect's charge seems to go from +1 to −1. (+1/−1) isn't settled: at a charge of 0, the search for a trapped electron found only one that has at most a quarter of its orbital on any one atom, and whose depth this method can't give. Such a carrier can still be a small polaron that one atom shares with its neighbours. By r²SCAN or r²SCAN+rVV10, with the self-interaction taken out, most that we examined had over two thirds of their orbital on seven atoms. Whatever that state's energy, the charges +1 and −1 cross 2.71 eV above the valence-band top and 0.33 eV below the conduction-band bottom, so the donor level is at least that deep. The charge of −1 may not be stable at all, since the state at a charge of 0 may lie lower.", "Counting from the valence-band top, the study from r²SCAN's energies, in HSE06's gap of 2.4 eV, has (+1/−1) unsettled at 1.98 eV. Not all of that study's levels are settled.", "At a charge of +1, it has 8 S at 3.02 to 3.13 Å and 6 Cu at 3.38 to 3.77 Å, where Sr had 8 S at 3.11 to 3.20 Å and 6 Cu at 3.38 to 3.76 Å. At a charge of −1, it has 8 S at 2.66 to 3.26 Å and 6 Cu at 3.37 to 3.87 Å, where Sr had 8 S at 3.11 to 3.20 Å and 6 Cu at 3.38 to 3.76 Å.", "The remaining notes are on the crystal's structure and ground state.", "The crystal's relaxation began in space group P3_2 with 24 atoms in the primitive cell, and ended within 0.03 Å of the higher symmetry of space group P3_221.", "An estimate puts this formula's other structure higher. It rests on a stored DFT result in ABINIT's r²SCAN, shifted by a fit to the scale of our DFT code's r²SCAN. Only the shift depends on a structure that a learned potential relaxed."]}, "run_times": {"this_property": ["Our DFT code, r²SCAN DFPT permittivity and Born charges with their ground state (24 atoms, 36 k-points, further k-points of its own for the field's response): 90 s on 16 vCPUs (AMD EPYC).", "Our DFT code, RPA@r²SCAN dielectric matrix at one q-point with its ground state (24 atoms, 4 k-points, 2,070 empty bands, 150 eV screening cutoff): 1.7 min on 16 vCPUs (AMD EPYC).", "Our DFT code, DD-RSH-CAM single point (24 atoms, 32 k-points): 3.6 min on 16 vCPUs (Intel Xeon).", "Our DFT code, DD-RSH-CAM's screened stand-in single point with band energies (24 atoms, 32 k-points, bands at 4 k-points): 7.0 min on 16 vCPUs (AMD EPYC).", "Our DFT code, r²SCAN single point, 2 runs (24 atoms): 23 s (72 k-points) and 28 s (32 k-points) on 4 vCPUs.", "Our DFT code, HSE06 single point with band energies (24 atoms, 32 k-points, bands at 4 k-points): 4.4 min on 16 vCPUs (AMD EPYC).", "Our DFT code, r²SCAN single point with band energies (24 atoms, 50 k-points, bands at 4 k-points): 16 s on 16 vCPUs (AMD EPYC).", "Our DFT code, r²SCAN DFPT Γ-point phonons, permittivity and Born charges with their ground state (24 atoms, 36 k-points, further k-points of its own for the field's response): 4.0 min on 16 vCPUs (Intel Xeon).", "pydefect, finite-size charge corrections, 17 runs: 2 to 3 s each on 4 vCPUs, summing to 46 s.", "Its runs, timed or not, include those on the perfect crystal, and the semilocal search for the defect's structures."]}}